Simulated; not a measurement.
{"formula": "Cu2CdSiTe2S2", "space_group": "Fmm2", "property": "effective masses", "method": {"name": "r²SCAN without spin–orbit coupling or phonons, as the bare bands' conductivity masses, averaged over each edge's carriers at 300 K", "program": "The DFT code and BoltzTraP2 26.3.1"}, "notes": ["A carrier's mass is the harmonic mean over directions.", "The distance to the next band is the least at one k-point, among the states within 0.1 eV of the edge.", "Spin–orbit coupling on its heavy atoms can change the masses markedly.", "Coordinates of k are in the reciprocal axes of the conventional cell.", "The remaining notes are on the crystal's structure and ground state.", "r²SCAN puts Cu's and Ag's filled d levels too high, so such a compound's gap is typically 0.6 to 1.1 eV too narrow, and can close."], "caution": "Some of these results are doubtful; see the notes after them.", "structure": {"cell": {"a": 8.194, "b": 8.265, "c": 11.006}, "sites": [["Cu", "8b", 0.25, 0.25, 0], ["Cd", "4a", 0, 0, 0.2079], ["Si", "4a", 0, 0, 0.7114], ["Te", "8c", 0, 0.231, 0.859], ["S", "8d", 0.2143, 0, 0.5947]], "relaxed_in": "r²SCAN", "starting_structure": "a calculated one from the Open Quantum Materials Database"}, "values": {"electron_mass_mₑ": 0.24, "electron_masses_by_direction_mₑ": {"along a": 0.22, "along b": 0.24, "along c": 0.26}, "electron_density_of_states_mass_mₑ": 0.26, "effective_density_of_conduction_states_at_300_K_per_cm3": 3.3e+18, "conduction_bottom_at": "Γ", "distance_to_the_next_conduction_band_eV": 1.24, "hole_mass_mₑ": 0.67, "hole_masses_by_direction_mₑ": {"along a": 0.25, "along b": 3.0, "along c": 5.6}, "hole_density_of_states_mass_mₑ": 1.5, "effective_density_of_valence_states_at_300_K_per_cm3": 4.4e+19, "valence_top_at": "zone-boundary point k = (1, 0, 0)", "distance_to_the_next_valence_band_eV": 0.13}, "ground_state": {"method": "r²SCAN", "program": "dft", "energy_above_hull_meV_per_atom": 77, "magnetic_order": "none"}, "notes_on_the_results": {"notes": ["The gap of these bands, 0.65 eV, is well under HSE06's with spin–orbit coupling, 1.13, so a light band's mass is probably too light."], "on_the_method": {"known_error": "These bands' gap is far from HSE06's, which our tests don't cover, and a light band's mass can then be off by a factor of two or more."}}, "run_times": {"this_property": ["r²SCAN single point with band energies (8 atoms, 128 k-points, bands at 58 k-points): 30 s on 4 vCPUs (AMD EPYC).", "r²SCAN single point with band energies, 5 runs (8 atoms, 128 k-points): from 18 s (bands at 238 k-points) to 24 s (bands at 320 k-points) on 16 vCPUs (AMD EPYC), summing to 1.8 min.", "BoltzTraP2, band interpolation and Boltzmann transport (8 atoms, 4 bands, 773 irreducible k-points): 22 s on 4 vCPUs (AMD EPYC).", "Together these used 32 vCPU-minutes."]}}